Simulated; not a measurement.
{"formula": "NdAlH6", "space_group": "R-3m", "property": "Bader charges", "method": {"name": "r²SCAN, with Bader's analysis of the density", "program": "our DFT code", "known_error": "In our tests on ten compounds of lanthanides with 4f in the core, our DFT code's charge on the lanthanide was 0.03 to 0.08 e higher than VASP's, and no other element's differed by more."}, "notes": ["A Bader charge is not an oxidation state: in a salt it's usually smaller, and in an alloy it also counts how the atoms share the space.", "Our own script averages the atoms' charges, and gives any maximum of the density on a bond between two like atoms of a non-metal or metalloid to those atoms.", "The remaining notes are on the crystal's structure and ground state.", "Nd is calculated as trivalent, with its 4f electrons held in the core, so their moment and levels are left out. Its PAW file is pslibrary's, regenerated with an added f projector that was set by agreement with VASP.", "The gap in r²SCAN is usually too narrow, but the 4f levels that are left out, above all Pr's and Tb's, can really lie inside a wide gap, and make the real one narrower still."], "structure": {"cell": {"a": 6.426, "c": 6.185}, "sites": [["Nd", "3a", 0, 0, 0], ["Al", "3b", 0, 0, 0.5], ["H", "18h", 0.1192, 0.8808, 0.6762]], "relaxed_in": "r²SCAN", "starting_structure": "a calculated one from the Materials Project"}, "values": {"mean_charges_e": {"Nd": 1.95, "Al": 2.36, "H": -0.72}, "mean_basin_volumes_Å3": {"Nd": 17.9, "Al": 4.4, "H": 8.6}}, "ground_state": {"method": "r²SCAN", "program": "our DFT code", "energy_above_hull_meV_per_atom": 0, "magnetic_order_without_4f_moments": "none"}, "run_times": {"this_property": ["Our DFT code, r²SCAN single point with Bader charges (8 atoms, 540 k-points): 8 s on 4 vCPUs (AMD EPYC)."]}}